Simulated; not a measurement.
{"formula": "InTaO3", "space_group": "C2/m", "property": "electronic permittivity and Born charges", "method": {"name": "HSE06 perturbation theory, with the ions held, on the structure from r²SCAN", "program": "dft", "known_error": "In our tests of HSE06 on 19 crystals without moments, the electronic permittivity was typically 2% from the measured one, and at worst 35% too low."}, "notes": ["Those differ slightly, which adds to the error of any difference between the runs, and can by itself fail a check.", "The indices and the reflectance, at normal incidence, hold well below the gap and above the vibrations, and the polarisability is by Clausius and Mossotti's relation. A single permittivity is a mean over directions, and the single index and the reflectance follow from the mean electronic permittivity. The principal indices are listed lowest first, and the birefringence is their spread.", "Tensors have x along a and y in the plane of a and b, and a Born tensor is that of the atom at its site's listed position, with a row for each direction of the field. An element's sites are numbered in the structure's order.", "The structure's stability wasn't tested in HSE06.", "The values leave out spin–orbit coupling.", "The remaining notes are on the crystal's structure and ground state.", "The gap of an oxide of Zn, Cd, In or tetravalent Sn in r²SCAN is often half the real one."], "caution": "Some of these results are doubtful; see the notes after them.", "structure": {"cell": {"a": 9.548, "b": 8.367, "c": 8.643, "beta": 100.04}, "sites": [["In", "4g", 0, 0.2198, 0], ["In", "4i", 0.2623, 0, 0.7555], ["Ta", "4h", 0, 0.2975, 0.5], ["Ta", "4i", 0.233, 0, 0.3143], ["O", "4i", 0.125, 0, 0.1135], ["O", "4i", 0.3793, 0, 0.5507], ["O", "8j", 0.1166, 0.1585, 0.41], ["O", "8j", 0.132, 0.3294, 0.7024]], "relaxed_in": "r²SCAN", "starting_structure": "a calculated one from the Open Quantum Materials Database"}, "values": {"electronic_permittivity": 5.05, "refractive_index": 2.25, "principal_refractive_indices": [2.137, 2.264, 2.336], "birefringence": 0.198, "reflectance_below_the_gap": 0.148, "electronic_polarisability_Å3_per_formula_unit": 11.7, "electronic_permittivity_tensor": [[5.07, 0, 0.44], [0, 5.12, 0], [0.44, 0, 4.96]], "born_charges_e": [{"site": "In1", "mean": 1.92, "tensor": [[1.31, 0, -0.27], [0, 2.78, 0], [0.15, 0, 1.66]]}, {"site": "In2", "mean": 1.8, "tensor": [[1.35, 0, -0.26], [0, 1.67, 0], [-0.67, 0, 2.39]]}, {"site": "Ta1", "mean": 6.52, "tensor": [[7.27, 0, 1.48], [0, 6.3, 0], [-0.34, 0, 5.97]]}, {"site": "Ta2", "mean": 6.92, "tensor": [[7.48, 0, 0.43], [0, 7.19, 0], [0.72, 0, 6.09]]}, {"site": "O1", "mean": -3.01, "tensor": [[-1.97, 0, -1.52], [0, -2.96, 0], [-1.77, 0, -4.09]]}, {"site": "O2", "mean": -2.78, "tensor": [[-2.78, 0, 0.16], [0, -2.67, 0], [1.01, 0, -2.89]]}, {"site": "O3", "mean": -2.85, "tensor": [[-3.25, 1.83, 1.04], [2.06, -3.25, -1.37], [1.13, -1.03, -2.04]]}, {"site": "O4", "mean": -2.84, "tensor": [[-3.08, -1.17, -1.05], [-1.15, -2.91, -0.19], [-0.68, 0.05, -2.53]]}]}, "ground_state": {"method": "r²SCAN", "program": "dft", "energy_above_hull_meV_per_atom": 79, "magnetic_order": "none"}, "notes_on_the_results": {"notes": ["The field's k-mesh was a little too coarse. So HSE06's response is corrected by two thirds of the change that r²SCAN shows from that mesh to a converged one, since HSE06's electronic permittivity changed by about that share in our tests. Uncorrected, the mean electronic permittivity is 4.99."]}, "run_times": {"this_property": ["HSE06 single point (20 atoms, 16 k-points): 15 s on 16 vCPUs (AMD EPYC).", "HSE06 DFPT permittivity and Born charges with their ground state (20 atoms, 16 k-points): 22 min on 16 vCPUs (AMD EPYC).", "r²SCAN DFPT permittivity and Born charges with their ground state (20 atoms, 16 k-points): 65 s on 16 vCPUs (AMD EPYC).", "r²SCAN DFPT permittivity and Born charges with their ground state (20 atoms, 48 k-points, further k-points of its own for the field's response): 39 s on 16 vCPUs (AMD EPYC).", "Together these used 6.4 vCPU-hours."]}}